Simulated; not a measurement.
{"material": "amorphous Ta₅₉Al₂₈Bi₁₃ oxide", "nominal_atomic_percent": {"Al": 9.06, "Bi": 4.21, "O": 67.64, "Ta": 19.09}, "how_its_cells_were_made": "The learned potential PET-MAD-S 1.6 cooled 6 melts of about 99 atoms (starting temperature 4100 to 4500 K) at 90 to 98 K/ps, with its pressure corrected to DFT's, to 45% of their starting temperature, and then to 300 K in a few ps. VASP, in r²SCAN+rVV10 without spin, then relaxed each glass's atoms and volume at 0 K. Springs kept the hot anions from pairing. So fast a quench leaves more disorder than a real glass has, and the composition may really crystallise or unmix.", "cell": "Number 5 of 6. One cell's values scatter about the glass's.", "atoms_in_the_cell": {"Al": 9, "Bi": 5, "O": 66, "Ta": 18}, "structure": {"method": "A learned potential's quench, last relaxed in r²SCAN+rVV10 by our DFT code.", "cubic_cell_side_angstrom": 11.141, "positions_angstrom": {"Al": [[8.66, 6.65, 3.87], [5.89, 2.82, 5.52], [0.99, 9.82, 7.02], [9.69, 10.87, 5.53], [7.61, 8.77, 9.64], [5.2, 6.1, 5.34], [8.64, 3.55, 4.69], [7.86, 5.02, 6.69], [10.09, 2.96, 10.57]], "Bi": [[3.46, 4.19, 7.08], [1.33, 6.81, 4.11], [4.52, 0.62, 8.19], [5.72, 6.46, 8.82], [2.33, 8.83, 10.0]], "O": [[4.12, 10.12, 6.25], [2.69, 2.49, 1.44], [9.15, 4.43, 10.77], [8.63, 5.49, 8.17], [5.05, 0.88, 1.64], [6.78, 9.68, 10.9], [9.92, 10.94, 0.29], [0.8, 4.14, 3.38], [0.83, 1.47, 3.57], [7.68, 6.14, 2.48], [6.64, 1.15, 8.28], [3.58, 6.37, 6.12], [0.52, 9.09, 8.64], [2.4, 6.77, 10.16], [10.23, 3.31, 5.22], [6.38, 5.92, 6.8], [11.12, 9.86, 2.59], [2.06, 10.96, 7.84], [4.53, 1.85, 10.46], [10.73, 0.35, 8.77], [2.01, 0.72, 10.33], [4.18, 10.22, 0.17], [3.02, 2.23, 8.22], [10.99, 6.05, 9.49], [1.76, 8.36, 6.43], [6.59, 10.53, 5.71], [5.38, 7.96, 5.68], [2.33, 3.74, 5.42], [1.3, 7.1, 2.03], [9.83, 6.69, 0.67], [5.13, 5.39, 0.67], [0.31, 8.88, 0.06], [0.47, 3.01, 9.58], [7.28, 6.96, 10.19], [9.14, 1.03, 6.58], [5.01, 6.26, 3.56], [5.97, 4.23, 9.29], [3.92, 8.34, 8.4], [2.29, 10.95, 1.89], [4.9, 1.57, 6.28], [3.28, 4.27, 10.16], [9.2, 0.08, 3.89], [0.32, 10.51, 5.5], [1.02, 4.6, 0.55], [7.5, 0.25, 1.72], [5.1, 4.3, 5.25], [7.73, 7.87, 4.65], [6.85, 8.43, 8.04], [8.56, 5.32, 5.04], [8.49, 10.35, 9.11], [1.71, 4.94, 7.96], [10.59, 2.4, 1.05], [9.0, 9.47, 6.38], [6.27, 3.13, 1.03], [8.88, 8.86, 1.95], [9.31, 8.23, 9.75], [3.09, 0.34, 4.38], [8.92, 2.15, 9.6], [0.78, 1.94, 6.73], [5.81, 1.76, 4.05], [8.03, 2.86, 3.22], [5.55, 8.23, 1.58], [2.14, 8.86, 3.94], [7.51, 3.31, 6.08], [10.34, 7.16, 3.55], [5.43, 10.19, 3.3]], "Ta": [[7.23, 8.85, 6.15], [10.78, 7.88, 1.63], [4.98, 3.71, 10.72], [3.26, 0.85, 0.58], [8.45, 0.94, 8.31], [1.25, 1.49, 8.53], [9.17, 6.05, 9.94], [6.69, 1.9, 2.31], [1.52, 5.16, 9.8], [5.74, 10.1, 1.23], [4.93, 0.03, 4.79], [5.92, 6.46, 2.0], [3.64, 8.3, 6.59], [9.36, 10.6, 2.11], [0.81, 2.74, 5.0], [10.33, 9.88, 9.86], [0.96, 3.24, 1.76], [1.56, 10.61, 3.61]]}}, "density": {"method": "The volume that VASP's r²SCAN+rVV10 gave after the learned potential's quench.", "known_error": "It was 4% from the measured density (root mean square) in 45 oxide glasses and dense films.", "g_per_cm3": 6.73}, "thermal_conductivity": {"method": "Calculated by the harmonic theory of Allen and Feldman, in r²SCAN+rVV10 without spin, by our plane-wave PAW DFT code. That relaxed the cell's atoms again at its volume, to 0.003 eV/Å, and found its force constants by perturbation theory, at 500 eV and Γ. They were interpolated to 4×4×4 wavevectors, with the long-ranged forces of the Born charges. A mode's diffusivity sums its couplings to the others by the heat flux, and we gave that sum's delta function a Gaussian's standard deviation of 1.1 meV, which is four spacings of the lower half of the modes. The modes have Bose–Einstein statistics, and the structure is frozen at every temperature. Anharmonicity, the long free paths of sound waves, any electrons' heat and a film's interfaces are left out.", "known_error": "It usually reads low, and it failed its check on films. For about 55 bulk oxide glasses at room temperature, it gave a median 0.8 of the measured value, and 0.65 to 1.1 for eight in ten. About a quarter of those were measured as diffusivities, which we multiplied by our own heat capacities. For 19 oxide and nitride films the median was 0.8 too, but that range was 0.5 to 1.6, and it predicted the changes between one laboratory's films no better than assuming none. In–Zn and In–Ga–Zn oxides read 0.45 to 0.75, and no oxide of Hf or Zr could be checked. Other temperatures are nearly unchecked, and the cold values can be much lower still, as Si₃N₄'s was at 100 K.", "at_300_k_w_per_m_k": 0.654, "along_x_y_and_z_at_300_k_w_per_m_k": [0.635, 0.633, 0.695], "by_temperature_w_per_m_k": {"100 K": 0.337, "150 K": 0.455, "200 K": 0.541, "250 K": 0.606, "300 K": 0.654, "400 K": 0.72, "500 K": 0.759, "600 K": 0.783}}, "dielectric_response": {"method": "Perturbation theory in r²SCAN+rVV10 by our DFT code, on a shifted 2×2×2 mesh, with the ions' part from the harmonic modes at Γ. One soft mode can dominate that part in a cell.", "known_error": "These weren't themselves checked against measurements. In 356 oxide cells both constants were a median 2% above those of a method in VASP, whose static constant erred by about 25% against measured oxides. That one was 1.6 to 1.8 times too high for five of nine films with much La or Zr, and only 0.4 to 0.6 of the four highest measured constants, those of Nb₂O₅, SrTa₂O₆, LaLuO₃ and a bismuth borate.", "electronic_dielectric_constant": 3.95, "static_dielectric_constant": 18.8, "mean_born_charges_e": {"Al": 3.14, "Bi": 4.25, "O": -2.33, "Ta": 5.78}}, "run_times": ["r²SCAN+rVV10 relaxation, perturbation theory with a field and Allen–Feldman sums in our DFT code (98 atoms): 597 s on 16 vCPUs (AMD EPYC)."]}